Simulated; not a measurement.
{"formula": "MgHgSe2", "space_group": "Cm", "property": "point defect", "of": {"defect": "Hg vacancy", "site": ["Hg", "2a", 0.75, 0, 0.2372]}, "method": {"name": "HSE06 supercell at one k-point, with the atoms held where r²SCAN+rVV10 left them after a search in PBEsol, and corrected for its size", "program": "VASP 6.6.1, with our DFT code for the band gap and the permittivities, and pydefect 0.10.1 for the correction", "known_error": "This sort of defect wasn't checked systematically, but donors' levels deeper than 0.1 eV were 0.3 eV from measured ones on average, and anion vacancies' 0.5 eV; it binds localised holes less deeply than our study in r²SCAN, by up to 2 eV in the widest gaps."}, "notes": ["At a charge of 0 or above, the vacancy's holes can bond the anions around it in many ways. So further starting structures brought those anions together, or moved one towards the empty site. The most promising new structures, if any, were also relaxed in r²SCAN+rVV10, and count where it finds them clearly lower. A still lower one isn't ruled out.", "The remaining notes are on the crystal's structure and ground state.", "Without spin–orbit coupling, a narrow gap in r²SCAN+rVV10 of a compound of Sb, Te, Hg or Tl can be too wide as well as too narrow."], "caution": "Some of these results are doubtful; see the notes after them.", "values": {"host_band_gap_eV": 1.5, "stable_charges": [2, 0, -2], "transition_levels": [{"charges": "+2/0", "above_valence_band_eV": 0.62, "below_conduction_band_eV": 0.88}, {"charges": "0/-2", "above_valence_band_eV": 0.79, "below_conduction_band_eV": 0.71}]}, "structure": {"cell": {"a": 14.17, "b": 4.289, "c": 7.339, "beta": 100.29}, "sites": [["Mg", "2a", 0, 0, 0], ["Mg", "2a", 0.2525, 0, 0.7483], ["Hg", "2a", 0.5027, 0, 0.5032], ["Hg", "2a", 0.75, 0, 0.2372], ["Se", "2a", 0.0693, 0, 0.7], ["Se", "2a", 0.3118, 0, 0.4379], ["Se", "2a", 0.5585, 0, 0.1754], ["Se", "2a", 0.8164, 0, 0.9197]], "relaxed_in": "r²SCAN+rVV10", "starting_structure": "a calculated one from the Alexandria database"}, "ground_state": {"method": "r²SCAN+rVV10", "program": "our DFT code", "energy_above_hull_meV_per_atom": 35, "magnetic_order": "none"}, "notes_on_the_results": {"notes": ["Charges from +4 to −2 were calculated, in a supercell of 48 atoms whose images lie 11.3 Å apart. There, at one mean-value k-point, away from Γ, VASP relaxed 36 defect structures with PBEsol, and then, with r²SCAN+rVV10, the best at each charge that the defect held. A relaxation stops, often at its first step in the second functional, once it is predicted to gain under 4 meV more in the first or 8 meV in the second, and that gain is counted. One that runs out of steps may have up to 50 meV left. The size correction (after Kumagai and Oba) uses a static permittivity taken as 10.9 to 14.0 by axis. In our DFT code's perturbation theory with r²SCAN a polar vibration is too near zero in frequency to fix the permittivity, and that vibration is taken as real and very soft. Of two sites it is on the one that is lowest at a charge of −2, by 0.01 eV in PBEsol. Its other charges were started only there, and on another site its levels may differ.", "VASP then ran HSE06 on six of the defect's structures and on the perfect cell, with the atoms held. Those are the states that were stable in r²SCAN or might become so, and the hybrid hasn't tested any other charge. The valence-band top is the perfect cell's highest level, moved by r²SCAN's step from its k-point to the true top, and the gap of 1.5 eV is HSE06's by our DFT code. These values leave out spin–orbit coupling, which narrows the ground state's gap by 0.07 eV.", "As the Fermi level rises through the gap, the defect's charge goes from +2 to 0, then −2. (+2/0) lies 0.62 eV above the valence-band top and 0.88 eV below the conduction-band bottom. It takes more than one electron at once (negative U), and there the charge +1 lies 0.59 eV higher. (0/−2) lies 0.79 eV above the valence-band top and 0.71 eV below the conduction-band bottom. It takes more than one electron at once (negative U), and there the charge −1 lies 0.19 eV higher.", "Counting from the valence-band top, the study from r²SCAN+rVV10's energies, in the same gap, has (+2/−1) unsettled at 0.42 eV; (−1/−2) at 0.94 eV. That study's energy at a charge of −1 isn't plain r²SCAN's, whose self-interaction tends to spread a carrier. The trapped hole's energy is taken from its orbital, as calculated in the same structure without that carrier.", "At a charge of −2, its 4 nearest Se (at first 2.66 Å away) move by 0.2 to 0.4 Å inwards. At a charge of 0, its 4 nearest Se (at first 2.66 Å away) move by 0.1 to 0.7 Å inwards, and two Se have formed a bond of 2.40 Å. At a charge of +2, one Se atom nearby moves 3.3 Å, into the empty site, and then has 3 Se at 2.52 to 2.66 Å.", "With self-interaction taken out, the study in r²SCAN traps a hole 0.94 eV from the valence-band top, at a charge of −1. Methods can differ by half an eV or more on such a carrier, even on one structure.", "At a charge of +2 it has in effect become Se on Hg's site beside a vacancy of Se. No barrier to that change was calculated, so a plain vacancy may persist, with other levels. Only the nearest neighbours are listed, so longer bonds may be left out.", "Another form of this crystal is 1 meV per atom lower, so this one may be unstable to a distortion that this supercell can't hold."]}, "run_times": {"this_property": ["Our DFT code, r²SCAN single point, 2 runs (8 atoms): 17 s (48 k-points) and 36 s (200 k-points) on 4 vCPUs (AMD EPYC).", "Our DFT code, r²SCAN single point with band energies, 2 runs (8 atoms, 48 k-points): 14 s (bands at 5 k-points) and 41 s (bands at 97 k-points) on 4 vCPUs (AMD EPYC).", "Our DFT code, HSE06 single point (8 atoms, 80 k-points): 3.4 min on 16 vCPUs (Intel Xeon).", "Our DFT code, r²SCAN single point with band energies (8 atoms, 80 k-points, bands at 4 k-points): 23 s on 4 vCPUs (Intel Xeon).", "Our DFT code, r²SCAN DFPT Γ-point phonons, permittivity and Born charges with their ground state (8 atoms, 120 k-points, 945-point k-mesh for the density and further k-points of its own for the field's response): 7.0 min on 16 vCPUs (Intel Xeon).", "pydefect, finite-size charge corrections, 45 runs: 2 to 4 s each on 4 vCPUs (Intel Xeon), summing to 1.8 min.", "Its runs, timed or not, include those on the perfect crystal, and the semilocal search for the defect's structures."]}}